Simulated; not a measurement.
{"formula": "Fe5O3F7", "space_group": "C2", "property": "electric field gradients and quadrupole couplings", "method": {"name": "r²SCAN+U (U = 2.5 eV on Fe)", "program": "dft", "known_error": "In our tests on 74 crystals, none a known magnet or with a U, 83 quadrupole couplings lay typically 10% from the measured ones, but small ones can be far off, and in four salts with nearly degenerate d orbitals Fe's Mössbauer splittings were mostly 1.6 to 3 times too large."}, "notes": ["The gradients are for atoms at rest. Vzz is the tensor's principal value of largest size. A coupling is the size of eQVzz/h, for the isotope's tabulated quadrupole moment Q (Stone, IAEA, INDC(NDS)-0833, 2021). A site's number counts its element's sites in the structure's order.", "The gradients are those of the magnetic state, whose order, uneven filling of the orbitals or slight distortion can give a site a gradient or an asymmetry that the structure's symmetry forbids. Where it makes a site's atoms differ, the largest is given. An NQR line leaves out the hyperfine field of that order, which would split it.", "The remaining notes are on the crystal's structure and ground state.", "In our tests on five chlorides and bromides, the gap in r²SCAN with a U was up to 1.5 eV too narrow. We have tested no fluoride, whose gap may be several eV too narrow.", "r²SCAN+U can choose the wrong magnetic order, or give one to a crystal that really has none."], "caution": "Some of these results are doubtful; see the notes after them.", "values": {"sites": {"Fe1": {"Vzz_1e21_V_per_m2": -13.0, "asymmetry": 0.6}, "Fe2": {"Vzz_1e21_V_per_m2": -6.83, "asymmetry": 0.51}, "Fe3": {"Vzz_1e21_V_per_m2": 16.2, "asymmetry": 0.51}, "Fe4": {"Vzz_1e21_V_per_m2": 8.84, "asymmetry": 0.88}, "Fe5": {"Vzz_1e21_V_per_m2": 14.4, "asymmetry": 0.18}, "Fe6": {"Vzz_1e21_V_per_m2": -7.49, "asymmetry": 0.42}, "O1": {"Vzz_1e21_V_per_m2": -4.93, "asymmetry": 0.21, "Vzz_axis": "at 89° to its shortest bond (to Fe)", "isotope": "17O", "quadrupole_coupling_size_MHz": 3.05, "highest_NQR_line_MHz": 0.909}, "O2": {"Vzz_1e21_V_per_m2": -4.39, "asymmetry": 0.06, "Vzz_axis": "along b", "isotope": "17O", "quadrupole_coupling_size_MHz": 2.71, "highest_NQR_line_MHz": 0.814}, "O3": {"Vzz_1e21_V_per_m2": -4.59, "asymmetry": 0.69, "Vzz_axis": "at 89° to its shortest bond (to Fe)", "isotope": "17O", "quadrupole_coupling_size_MHz": 2.84, "highest_NQR_line_MHz": 0.792}, "F1": {"Vzz_1e21_V_per_m2": -6.95, "asymmetry": 0.96}, "F2": {"Vzz_1e21_V_per_m2": -6.96, "asymmetry": 0.92}, "F3": {"Vzz_1e21_V_per_m2": -7.82, "asymmetry": 0.45}, "F4": {"Vzz_1e21_V_per_m2": -8.05, "asymmetry": 0.73}, "F5": {"Vzz_1e21_V_per_m2": -7.96, "asymmetry": 0.76}, "F6": {"Vzz_1e21_V_per_m2": -6.82, "asymmetry": 0.84}, "F7": {"Vzz_1e21_V_per_m2": -7.11, "asymmetry": 0.52}, "F8": {"Vzz_1e21_V_per_m2": 7.34, "asymmetry": 0.99}}}, "structure": {"cell": {"a": 6.581, "b": 6.721, "c": 15.565, "beta": 89.79}, "sites": [["Fe", "2a", 0, 0, 0], ["Fe", "2b", 0, 0.4727, 0.5], ["Fe", "4c", 0.0014, 0.0224, 0.3942], ["Fe", "4c", 0.0263, 0.4905, 0.6931], ["Fe", "4c", 0.0287, 0.5003, 0.8989], ["Fe", "4c", 0.0214, 0.9971, 0.1997], ["O", "4c", -0.0017, 0.3115, 0.4003], ["O", "4c", 0.1791, 0.9986, 0.0979], ["O", "4c", 0.1964, 0.999, 0.2931], ["F", "2a", 0, 0.2941, 0], ["F", "2a", 0, 0.7055, 0], ["F", "4c", 0.0035, 0.7021, 0.599], ["F", "4c", 0.007, 0.2965, 0.7955], ["F", "4c", 0.0087, 0.7006, 0.7941], ["F", "4c", 0.2029, 0.0079, 0.5009], ["F", "4c", 0.2115, 0.9996, 0.9007], ["F", "4c", 0.2155, 0.0023, 0.7124]], "relaxed_in": "r²SCAN+U (U = 2.5 eV on Fe)", "starting_structure": "a calculated one from the Materials Project"}, "ground_state": {"method": "r²SCAN+U", "program": "dft", "energy_above_hull_meV_per_atom": 35, "magnetic_order": "ferrimagnetic"}, "notes_on_the_results": {"notes": ["By Löwdin's projections, O1's p orbital along the axis of Vzz holds 1.81 electrons, and the two across it 1.70 each on average; O2's p orbital along the axis of Vzz holds 1.81 electrons, and the two across it 1.71 each on average; O3's p orbital along the axis of Vzz holds 1.79 electrons, and the two across it 1.69 each on average. These counts move charge from anions to cations, so they compare only between sites with like neighbours, and to about 0.03 electron. In our tests an imbalance of under 0.2 electron followed the gradient poorly.", "Where the asymmetry is near 1, Vzz's sign and axis say little.", "The remaining notes are on the crystal's structure and ground state.", "The electrons with a U may settle in several states, and this is the lowest that a search found in this cell."]}, "run_times": {"this_property": ["r²SCAN+U single point with electric field gradients (30 atoms, 120 k-points, spin-polarised): 4.5 min on 16 vCPUs (Intel Xeon).", "r²SCAN+U single point (30 atoms, 120 k-points, spin-polarised): 5.3 min on 16 vCPUs (Intel Xeon).", "Together these used 2.6 vCPU-hours."]}}